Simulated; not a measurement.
{"title": "Electromigration: the electrons' wind on dissolved Hf as it jumps into a vacancy of Ru", "method": "Plane-wave PAW DFT, at 570 eV with a Fermi–Dirac smearing of 0.1 eV and no spin–orbit coupling, in a cell of 72 sites at the cold lattice. r²SCAN relaxed this named jump's ends, from shaken starts, and its path, by a nudged elastic band of five images, and searched its start and top for lower electronic states. Other routes through the crystal weren't searched here. On a spline through that band, and with no further relaxation, 9 images (half of them by symmetry) gave self-consistent Hamiltonians on 6×6×6 k-points, which the program projected on s, p and d orbitals on 2×2×2. The highest energy is that of a parabola through the top three. The wind is from our own script, and not from that program. It sets each Hamiltonian into the infinite crystal, solves for the scattered waves at the Fermi level (broadened by 0.06 eV) to all orders, fills them as a current would with one relaxation time for all, and sums their work on the atom and its yielding neighbours. Between images it interpolates the Hamiltonians by a cubic, and takes more points of that wherever the force peaks. PBEsol, RPBE and LAK take the same path, scaled to each one's own volume of the crystal, and start from the same spin state. This is a jump in the bulk, whereas atoms in a thin line mostly move along its boundaries and faces. LAK's energies aren't given.", "our tests": "From cells of 64 sites to ones of 108 or 125, r²SCAN's K changed by 1 to 11% for the own atoms of Al, Cu and Mo, by 9 µΩ·cm (over half of a value near zero) for Rh's, and by 40% for Ni in NiAl. From about 100 sites to twice as many, it changed by 7% for that jump and by 4% for one of Al in CuAl2. Twice as many images changed it by 2% or less for Mn in Cu and Nb in Al3Nb, by 3 and 12 µΩ·cm (17% and nearly all, of values near zero) for Ir in IrAl and Rh in RhSi, and by 6 to 48% for Co in Cu, Rh, Ir, W and Co2Si, whose electronic state seems to switch on the way. A band of 11 images changed it by at most 5% in five crooked jumps, and twice the broadening raised Mo's by 11%. On unrelaxed jumps in PBEsol, a rough second route through the program's own linear response gave the force at the top within about 15% in Cu and Al and 35% in Mo. The single relaxation time is untested, and matters most where electrons and holes nearly cancel.", "lab check": "This method missed its lab check. Against 14 firmly measured effective charges times resistivities, nearly all in noble or simple metals, the main method had the wrong sign in 1 (sodium, whose cold cell distorted), and erred by a factor of 1.7 on average, with a wrong sign counted as tenfold. Against 14 less certain ones it had the wrong sign in 4, and the factor was 3.3. In transition metals its sign was wrong in 3 of 4. Most measurements include the direct force, and laboratories differ severalfold. We found none for Ru, Mo, Rh, Ir, W or a compound.", "host": {"formula": "Ru", "structure": "hcp", "space group": "P6_3/mmc (194)", "a, b and c in r²SCAN, Å": [2.705, 2.705, 4.264]}, "jump": {"sites": "from the Ru site to another", "length, Å": 2.7, "in units of a, b and c": [1.0, 1.0, 0.0], "its path, in r²SCAN": "With its copies this jump leads only within layers."}, "result": {"about": "K is the current's work over the whole jump, divided by the jump's length, the charge e and the current density. It's negative where the atom is pushed along the electrons' flow, towards the anode, and K over the metal's resistivity is the wind's part of this jump's effective charge Z*. The field's direct force isn't in it. An element's measured Z* combines all the jumps that carry it through the crystal, and a solute's also has the flow of vacancies around it.", "the wind's coefficient K, in µΩ·cm, for a current along the jump": {"r²SCAN": 60, "PBEsol": 54, "RPBE": 60, "LAK": 68}, "K with the Fermi level 0.05 eV lower and higher, in r²SCAN": [60, 61], "direction": "As calculated, with the current along the jump, the wind pushes it against the electrons' flow in each method, and their range is 23% of their mean. K's real sign may be the opposite, since this method often had the wrong sign against the few, uncertain measurements in transition metals.", "the size of its mean force at 10 MA/cm², in r²SCAN, eV/µm": 0.06, "the highest energy over the start, with no current, eV": {"r²SCAN": 1.08, "PBEsol": 1.06, "RPBE": 0.98}, "rates": {"about": "The common logarithm of (kT/h) exp(−E/kT), per second, for this jump once the vacancy is there, with the highest energy as E. The prefactor is assumed, so it may be a power of ten or two off. In our tests, larger cells changed such barriers by up to 7%, or by up to about 2.5 powers of ten at 105 °C.", "105 °C": {"r²SCAN": -1.5, "PBEsol": -1.2, "RPBE": -0.2}, "400 °C": {"r²SCAN": 5.1, "PBEsol": 5.2, "RPBE": 5.8}}}, "along the path, in r²SCAN": {"the atom's progress along the jump at each image, Å": [0.18, 0.46, 0.75, 1.05, 1.36, 1.66, 1.97, 2.26, 2.53], "energy at each image, eV": [0.0, 0.16, 0.53, 0.92, 1.08, 0.92, 0.53, 0.16, 0.0], "K in each stretch between images, µΩ·cm": [106, 94, 48, 34, 34, 48, 95, 106], "its nearest atoms in r²SCAN, Å": {"at the start": ["2 Ru at 2.66", "1 Ru at 2.68", "3 Ru at 2.71", "2 Ru at 2.78", "1 Ru at 2.81", "1 Ru at 2.82", "1 Ru at 2.93"], "at the top": ["1 Ru at 2.46", "1 Ru at 2.51", "1 Ru at 2.52", "1 Ru at 2.55", "2 Ru at 2.92", "2 Ru at 2.93"]}, "the whole defect's resistivity, µΩ·cm per at.%": {"by our script, with Ziman's formula, along the jump": {"at the start": 10.4, "at the middle image": 11.8}, "at the start, as a mean over directions": {"by that formula": 10.6, "by the program's own solver, in r²SCAN": 10.4}}}, "series": ["The electrons' wind on dissolved Hf in conductors for wiring", "The electrons' wind on atoms that jump 2.70 Å into a vacancy of Ru"], "structures, in r²SCAN": {"crystal": {"primitive vectors, Å": [[2.7045, 0.0, 0.0], [-1.3523, 2.3422, 0.0], [0.0, 0.0, 4.2635]], "atoms, Å": ["Ru 0 1.5615 1.0659", "Ru 1.3523 0.7807 3.1976"], "supercell, in primitive vectors": [[2, 4, 0], [-4, -2, 0], [0, 0, 3]]}, "the jump's two sites, Å": [[0.0, 1.5615, 1.0659], [1.3523, 3.9036, 1.0659]], "the atom and its nearest at the start, from its first site": ["Hf 0.091 0.161 0", "Ru -0.009 1.626 -2.222", "Ru -0.009 1.625 2.222", "Ru -1.392 2.398 0", "Ru 2.791 -0.027 0", "Ru 1.384 -0.785 2.184", "Ru 1.385 -0.786 -2.184", "Ru -1.363 -0.797 -2.167", "Ru -1.363 -0.797 2.168", "Ru -2.713 0.003 0", "Ru 1.355 -2.365 0", "Ru -1.361 -2.383 0", "Ru 2.652 1.569 2.109", "Ru 2.652 1.568 -2.108", "Ru -2.699 1.556 2.13", "Ru -2.699 1.555 -2.13", "Ru 0 -3.11 2.124", "Ru -0.001 -3.11 -2.124", "Ru -0.001 0.001 -4.261", "Ru -0.001 0.001 4.262"], "the atom and its nearest at the top, from its first site": ["Hf 0.758 1.127 -0.001", "Ru 2.888 -0.103 0", "Ru -0.073 1.604 -2.325", "Ru -0.073 1.604 2.325", "Ru -1.448 2.398 0", "Ru 2.697 1.556 -2.147", "Ru 2.697 1.556 2.147", "Ru 1.353 -0.772 2.145", "Ru 1.353 -0.773 -2.145", "Ru 4.036 2.347 0", "Ru 1.34 -2.326 0", "Ru 1.366 3.851 -2.118", "Ru 1.366 3.85 2.119", "Ru -1.302 -0.768 -2.119", "Ru -1.302 -0.768 2.12", "Ru 0.031 4.652 0", "Ru -2.66 -0.008 0", "Ru 2.722 4.699 0"]}, "run_times": ["r²SCAN relaxation of the perfect crystal (2 atoms): 9 s on 8 vCPUs (AMD EPYC).", "r²SCAN relaxations and nudged elastic band in the DFT code (71 atoms): 4,504 s on 16 vCPUs (AMD EPYC).", "r²SCAN single points along a jump, with their models in local orbitals, in the DFT code (71 atoms): 3,934 s on 16 vCPUs (AMD EPYC 9755).", "PBEsol stresses of the perfect crystal, for its volume, in the DFT code (2 atoms): 14 s on 8 vCPUs (AMD EPYC).", "PBEsol single points along a jump, with their models in local orbitals, in the DFT code (71 atoms): 2,629 s on 16 vCPUs (Intel Xeon 6975P-C).", "RPBE stresses of the perfect crystal, for its volume, in the DFT code (2 atoms): 15 s on 8 vCPUs (AMD EPYC).", "RPBE single points along a jump, with their models in local orbitals, in the DFT code (71 atoms): 3,223 s on 16 vCPUs (AMD EPYC 9755).", "LAK stresses of the perfect crystal, for its volume, in the DFT code (2 atoms): 19 s on 8 vCPUs (AMD EPYC).", "LAK single points along a jump, with their models in local orbitals, in the DFT code (71 atoms): 2,098 s on 16 vCPUs (AMD EPYC).", "r²SCAN residual resistivity in the DFT code (71 atoms): 795 s on 16 vCPUs (AMD EPYC 9755)."]}